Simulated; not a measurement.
{"formula": "Fe2PoBr8", "space_group": "C2/m", "property": "magnetic ground state among collinear orders", "method": {"name": "r²SCAN+U+rVV10 (U = 2.5 eV on Fe)", "program": "dft", "known_error": "On oxides and halides with a U in our tests, it told rightly whether a magnet has a net moment or is an antiferromagnet in 158 of 184, missed measured ordered moments by 0.3 μB on average, and gave an order to 10 of 11 that really have none."}, "notes": ["The moments are spins alone, and a site's is that within a sphere whose radius is about 0.4 of its atom's shortest bond.", "A label such as Br2 counts that element's sites, in the structure's order.", "The values with spin–orbit coupling rest on a further run, with no atom moved and the spins started along c. All the others leave it out.", "Nearly all the compounds of Po from which the hull is built are copies of like elements' compounds, so a missing competing phase is likelier than usual.", "Without spin–orbit coupling, the gap in r²SCAN+U+rVV10 of a compound of Pb, Bi or Po can be far wider than the real one, as it is in PbTe and Bi₂Te₃.", "With spin–orbit coupling a gap in r²SCAN+U+rVV10 is usually too narrow, so it needn't be nearer the real one than the gap without."], "caution": "Some of these results are doubtful; see the notes after them.", "structure": {"cell": {"a": 13.911, "b": 7.688, "c": 6.55, "beta": 90.46}, "sites": [["Fe", "4i", 0.1801, 0, 0.5851], ["Po", "2a", 0, 0, 0], ["Br", "4i", 0.1775, 0, 0.2069], ["Br", "4i", 0.3388, 0, 0.7046], ["Br", "8j", 0.0794, 0.244, 0.7367]], "relaxed_in": "r²SCAN+U+rVV10 (U = 2.5 eV on Fe)", "starting_structure": "a guess, made by putting other elements into another crystal's structure, with its cell estimated from like compounds, by learned potentials and a fit to DFT's volumes"}, "values": {"magnetic_order": "antiferromagnetic", "kind_of_order_is_decided_in_this_method": true, "net_moment_μB_per_formula_unit": 0.0, "site_moments_μB": {"Fe": [3.49, -3.49], "Br2": [0.06, -0.06]}, "with_spin_orbit": {"sizes_of_spin_moments_μB": {"Fe": 3.49}}, "without_it_on_the_same_k_points": {"sizes_of_spin_moments_μB": {"Fe": 3.49}}, "list_of_orders": [{"order": "the ground state's order (spins opposed in none of the Fe–Fe pairs at 4.45 Å, all at 5.12 Å and all at 6.55 Å)", "energy_meV_per_magnetic_atom": -1.2}, {"order": "spins opposed in none of the Fe–Fe pairs at 4.45 Å, all at 5.12 Å and none at 6.55 Å", "energy_meV_per_magnetic_atom": -1.1}, {"order": "spins opposed in all of the Fe–Fe pairs at 4.45 Å, none at 5.12 Å and none at 6.55 Å", "energy_meV_per_magnetic_atom": -1.0}, {"order": "spins opposed in half of the Fe–Fe pairs at 4.45 Å, all at 5.12 Å and none at 6.55 Å", "energy_meV_per_magnetic_atom": -0.9}, {"order": "parallel spins", "energy_meV_per_magnetic_atom": 0}]}, "ground_state": {"method": "r²SCAN+U+rVV10", "program": "dft", "energy_above_hull_meV_per_atom": 100}, "notes_on_the_results": {"notes": ["By their coarse meshes of k-points, the list's energies can be several meV off.", "The crystal's relaxation moved far from the starting structure.", "Spins are parallel out to 4.45 Å, and opposed in all of the Fe–Fe pairs at 5.12 Å and in all at 6.55 Å.", "This is the lowest state found from 18 collinear starts. The list's distances and energies, per Fe, are from rougher runs with fewer k-points, on the structure relaxed from parallel spins. With the full k-points, and relaxed only where that promised a gain, this state lies 1.2 meV per Fe below parallel spins. Relaxing this order promised next to no gain, so its structure is the one to which the parallel start relaxed. The list leaves out further states, from −0.8 up.", "The electrons with a U may settle in several states, and this is the lowest that a search found in this cell."]}}